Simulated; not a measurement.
{"property": "capture of carriers at a defect's level", "host": "4H-SiC", "formula": "SiC", "space_group": "P6_3mc", "defect": "B on a site of Si next to Mg on a site of Si", "symbol": "B_Si–Mg_Si", "level": "(+1/0)", "lies_on": "the quasi-cubic site of Si and the quasi-cubic site of Si", "series": ["Capture at the levels of B_Si–Mg_Si in 4H-SiC", "Capture at the (+1/0) level of B_Si in 4H-SiC, alone and with a neighbouring defect", "Capture at the (+1/0) level of Mg_Si in 4H-SiC, alone and with a neighbouring defect"], "method": "Every value is calculated by DFT, and not measured, in our plane-wave PAW DFT code. Each is under its method's name: the screened hybrid HSE06; DD-r²SCAN, which is r²SCAN with a share of 1/ε∞ = 0.151 of unscreened exact exchange; the middle-range hybrid HISS; or plain r²SCAN, whose gap is too narrow. The cell has 160 sites, on r²SCAN's lattice, with a shifted 2×2×2 k-mesh and smooth cutoffs centred on 390 eV (HSE06, DD-r²SCAN, HISS and r²SCAN). Each charge's start came from a search of many sites, shapes and spins in r²SCAN and HSE06, on an earlier build. HSE06 relaxed those starts. To find two states that a downhill path joins, one charge's structure is then given the other charge and relaxed. Each method relaxed both states at those spins, and followed each along the line through the minima, with closed shells kept unpolarised. Lower electronic states were searched for at both minima's structures, and not at the other points. The points take a looser SCF tolerance than the default, which moved a test's energy by under 0.2 meV. Where the carrier leaves its orbital on the defect, the difference of the two curves is extended as a straight line. Levels have Kumagai and Oba's correction (Phys. Rev. B 89, 195205), and count from that method's own band edges. The ions beyond the cell are added, as a second vibration that a point charge displaces, to the relaxation energies, Huang–Rhys factors, light, barriers and cross-sections. Cross-sections follow Alkauskas, Yan and Van de Walle (Phys. Rev. B 90, 075202), on each method's anharmonic curves. All take HSE06's electron–phonon coupling with the bands within 26 meV of the edge, uncorrected for the cell's charge, and a point charge's Sommerfeld factor at HSE06's harmonic mean mass. That analysis is by our own code. There is no spin–orbit coupling, dispersion term, vibrational entropy or narrowing of the gap by vibrations.", "lab_check": {"result": "This kind missed most of the marks that were set before it was compared with measurements. Only its levels passed. The figures are HSE06's, mostly for Si, Ge and GaN, and no gate oxide or silicon nitride was checked.", "levels": "Passed in HSE06 and DD-r²SCAN, and missed in the other two. 55 of 57 were found, and missed by 0.13 eV on average (10% of the gap), and by up to 0.67. DD-r²SCAN's missed by 0.13, HISS's by 0.18 and r²SCAN's by 0.28. Differences within a host missed by 0.14 eV, which is 90% of their mean size, though those over 0.2 eV had the right sign in 93% of pairs. The only three in oxides (Ga₂O₃ and ZnO) were all about 0.4 eV too shallow (34 to 71% of their depth). HSE06's gaps of GaN and AlN are 8% too narrow, and the other hybrids' 5 to 16% too wide. Oxides' gaps may be further off.", "relaxation_energies": "Missed. 20 were too large by 0.17 eV on average (53% of the measured mean), as an offset and not a factor, and the other hybrids' were larger still. In GaN about 0.07 eV of that comes from how the measured ones are defined. Changes within a host were good to 28%, and those over 0.1 eV had the right sign in 96% of pairs. Ten phonon energies were 37% too low, largely as they leave out the ions beyond the cell.", "light": "Missed. All 16 energies were too low, by 0.45 eV on average (17%; DD-r²SCAN's missed by 12% and HISS's by 11%) and by up to 1.3 in ZnO, though changes over 0.2 eV within a host all had the right sign. Ten widths in GaN were within 11% on average, but their order was unreliable.", "cross_sections": "Missed badly. 30 of 44 got a value. The 16 that release under three times their relaxation energy were off by a median factor of 10, and by up to 10⁵. The other 14 were off by a median factor of about 6,000, and by up to 10¹⁰ or more, nearly all too low, as were all 7 at attractive centres.", "barriers": "Missed. The cross-sections' own had a value for only 11, which missed by 0.02 eV on average, or as much as their size. Of the 16 classical barriers on the curves, 8 were under 0.1 eV, and the rest were 0.12 to 2.3 eV. So a high barrier or a small cross-section here doesn't show that the real capture is slow."}, "known_error": "A random sample, of 69 levels of 25 defects, was repeated in HSE06 in a cell about twice as large, at one k-point. In gaps over 2 eV the levels moved by 0.3% of the gap on average, the relaxation energies by 1.5% of their mean and the barriers by 5% of theirs. In narrower gaps those were 1.3%, 7% and 27%, the last mostly in a few cases. Cross-sections typically moved under twofold, but at worst by over 10⁵ (in Ge). By the later, fuller set of those repeats, about one in nine distances between the minima, and one in seven Huang–Rhys factors, moved by 10% or more. Searching 26 crossings in all coordinates changed their barriers by about 20% of their mean, and lowered 5 by over 0.1 eV. In a small cell, VASP's HSE06 repeated 172 sums of the two relaxation energies to 0.3% of their mean in the wider gaps, and to 0.5% in the narrower. In one more it ended in another electronic state, and was 55% higher. A barrier that rests on an extended curve is rough. Searching 61 defects again, with three times the random moves, found a lower state at 7 of their 183 stable charges (4%).", "definitions": "Q is the mass-weighted distance along the straight line from the higher charge's minimum (x = 0) to the lower's (x = 1). A charge's relaxation energy is its energy at the other's structure above its own minimum. Its phonon energy is from the cell's curvature along Q about that minimum, and its Huang–Rhys factor counts the phonons in its relaxation. A barrier on the curves is the least classical energy at which the two states meet, with the carrier at its band's edge. Tunnelling or a crossing off the line can make a real activation energy far lower, and a repulsive centre's field adds to it. Marcus's is (released − λ)²/4λ, for the mean relaxation energy λ, where the two are within twofold. A capture is inverted if it releases more than the final charge's relaxation energy. Light's energies are vertical ones, between the level and that band's edge. They're given where they lie in the gap and both charges keep the carrier on the defect, and don't show that it glows. A width is at half height, for a Gaussian. It takes one vibration along the line for all those in the cell, and so is narrower than they would give wherever soft and stiff ones both take part. A cross-section is for direct capture by many phonons alone, into one final structure, and is the coefficient over √(3kT/m), with the density-of-states mass. It leaves out capture through excited or hydrogen-like states, other vibrations, Auger capture and light, so a real one can be far larger. The carrier is taken to be in its band, though many oxides trap holes by themselves. A host's atom between the sites, with an empty site beside it, has sometimes just swung aside by about 1 Å, with its bonds whole. A small v is a vacancy.", "notes_with_values_in_HSE06_unless_they_name_another_method": ["Some of these results are doubtful; see the notes after them."], "band_gap_eV": {"HSE06": 3.14, "DD-r²SCAN": 3.5, "HISS": 3.68, "r²SCAN": 2.61}, "level_above_valence_band_eV": {"HSE06": 0.32, "DD-r²SCAN": 0.3, "HISS": 0.49, "r²SCAN": -0.04}, "distance_between_the_minima_u½Å": {"HSE06": 2.83, "DD-r²SCAN": 1.54, "HISS": 3.3, "r²SCAN": 1.11}, "longest_move_of_an_atom_Å": {"HSE06": 0.41, "DD-r²SCAN": 0.25, "HISS": 0.57, "r²SCAN": 0.21}, "part_of_each_relaxation_energy_from_ions_beyond_the_cell_eV": 0.09, "states": [{"charge": 1, "net_spin_μB": 2, "structure_in_HSE06": "One Mg lies 0.34 Å from a 4-fold site of Si, with 4 C at 2.15 to 2.29 Å and 1 B at 2.77 Å. One B lies on a 4-fold site of Si, with 4 C at 1.62 to 1.82 Å. Those two atoms are 2.77 Å apart.", "relaxation_is_a_rough_one_from_an_extended_curve_in": "r²SCAN", "relaxation_energy_eV": {"HSE06": 0.54, "DD-r²SCAN": 0.43, "HISS": 0.68, "r²SCAN": 0.28}, "phonon_energy_meV": {"HSE06": 36, "DD-r²SCAN": 39, "HISS": 52, "r²SCAN": 37}, "Huang_Rhys_factor": {"HSE06": 13.0, "DD-r²SCAN": 9.5, "HISS": 12.0, "r²SCAN": 5.8}}, {"charge": 0, "net_spin_μB": 3, "structure_in_HSE06": "One Mg lies on a 4-fold site of Si, with 4 C at 2.12 to 2.16 Å. One B lies on a 4-fold site of Si, with 4 C at 1.67 to 1.78 Å. Those two atoms are 3.00 Å apart.", "relaxation_energy_eV": {"HSE06": 2.12, "DD-r²SCAN": 0.77, "HISS": 2.45, "r²SCAN": 0.44}, "phonon_energy_meV": {"HSE06": 57, "DD-r²SCAN": 56, "HISS": 71, "r²SCAN": 58}, "Huang_Rhys_factor": {"HSE06": 36.0, "DD-r²SCAN": 13.0, "HISS": 34.0, "r²SCAN": 6.9}}], "electron_capture": {"reaction": "B_Si–Mg_Si(+1) + e⁻ → B_Si–Mg_Si(0)", "centre": "attractive", "energy_released_eV": {"HSE06": 2.82, "DD-r²SCAN": 3.21, "HISS": 3.2, "r²SCAN": 2.65}, "barrier_rests_on_an_extended_curve_in": "HSE06, DD-r²SCAN and r²SCAN", "barrier_on_the_curves_eV": {"HISS": "not found, as the level stops moving", "r²SCAN": "over 2.5"}, "Marcus's_barrier_eV": {"DD-r²SCAN": "over 2.5", "r²SCAN": "over 2.5"}, "emitted_light_eV": {"HSE06": 0.69, "DD-r²SCAN": 2.43, "HISS": 0.75, "r²SCAN": 2.2}, "its_width_at_0_K_eV": {"DD-r²SCAN": 0.51, "HISS": 0.31, "r²SCAN": 0.39}, "doubts_on_the_cross_section": "An attractive centre often captures much faster through its hydrogen-like states.", "direct_multiphonon_cross_section_at_300_K_cm²": {"HSE06": 1.2e-15}, "in_HSE06": {"coupling_eV_per_u½Å": 0.014, "coupling_taken_at": "B_Si–Mg_Si(0)", "Sommerfeld_factor_at_300_K": 9.5, "coefficient_at_300_K_cm³_per_s": 2.3e-08, "cross_section_cm²": {"150 K": 1.4e-15, "450 K": 1.2e-15}, "its_activation_energy_near_300_K_eV": 0.0}}, "hole_capture": {"reaction": "B_Si–Mg_Si(0) + h⁺ → B_Si–Mg_Si(+1)", "centre": "neutral", "energy_released_eV": {"HSE06": 0.32, "DD-r²SCAN": 0.3, "HISS": 0.49, "r²SCAN": -0.04}, "barrier_rests_on_an_extended_curve_in": "HISS", "barrier_on_the_curves_eV": {"HSE06": 0.06, "DD-r²SCAN": 0.02}, "Marcus's_barrier_eV": {"DD-r²SCAN": 0.04, "r²SCAN": 0.11}, "absorbed_light_that_frees_the_carrier_eV": {"HSE06": 2.45, "DD-r²SCAN": 1.07, "HISS": 2.93, "r²SCAN": 0.4}, "direct_multiphonon_cross_section_at_300_K_cm²": {"HSE06": 1.3e-14, "HISS": 2.8e-15}, "its_range_among_the_hybrids_in_decades": 0.7, "in_HSE06": {"coupling_eV_per_u½Å": 0.046, "coupling_taken_at": "B_Si–Mg_Si(+1)", "Sommerfeld_factor_at_300_K": 1.0, "coefficient_at_300_K_cm³_per_s": 1.2e-07, "cross_section_cm²": {"150 K": 1.4e-14, "450 K": 1.4e-14}, "its_activation_energy_near_300_K_eV": 0.0}}, "agreement_between_methods": {"the_level_lies": {"in the gap's lower half": "HSE06, DD-r²SCAN and HISS", "outside the gap": "r²SCAN"}, "the_lower_barrier_on_the_curves_is": {"neither, within 0.05 eV or both too high": "HSE06", "the hole's": "DD-r²SCAN and r²SCAN"}, "the_electron's_capture_is": {"inverted": "HSE06, DD-r²SCAN, HISS and r²SCAN"}, "the_hole's_capture_is": {"not inverted": "HSE06, DD-r²SCAN, HISS and r²SCAN"}, "range_of_λ_among_the_hybrids_as_percent_of_its_mean": 82}, "atoms_in_HSE06": {"orbital_that_takes_the_carrier": "By Löwdin's projections at x = 0.5 and one k-point, which can make like atoms differ, it has 38% on C1 (mostly p), 20% on C4 (mostly p) and 7% on Si3 (mostly p), and 4% on the half of the atoms that is furthest from the defect.", "columns": "atom | place at x = 0, in Å from the defect's middle | move to x = 1, in Å | moments at x = 0 and 1, in μB | Bader charges likewise", "nearest_atoms": ["Mg1 | 0.81 1.12 -0.12 | 0.04 0.20 0.04 | 0.11 0.18 | 1.63 1.61", "B1 | -0.81 -1.12 0.12 | 0.13 -0.14 -0.12 | 0.00 0.03 | 1.82 1.76", "C1 | 0.58 -1.08 -0.70 | 0.17 0.37 0.03 | 0.01 0.45 | -2.11 -2.32", "C2 | -2.12 -0.39 -0.58 | 0.04 -0.03 -0.02 | 0.00 0.01 | -2.72 -2.68", "C3 | -0.68 -1.22 1.78 | 0.03 -0.03 -0.03 | 0.00 0.01 | -2.73 -2.70", "C4 | -0.36 -2.68 -0.70 | -0.29 -0.25 0.09 | 0.00 0.09 | -1.97 -2.59", "C5 | -0.82 2.40 -0.69 | -0.03 0.02 -0.02 | 0.39 0.39 | -2.50 -2.52", "C6 | 0.89 1.42 2.04 | 0.00 0.01 0.03 | 0.36 0.38 | -2.52 -2.53", "C7 | 2.54 2.38 -0.67 | 0.05 0.04 -0.02 | 0.32 0.34 | -2.56 -2.57", "Si1 | 0.82 -0.50 -2.57 | 0.03 0.08 0.03 | 0.00 0.05 | 2.79 2.83", "Si2 | 2.40 -1.39 0.00 | 0.01 0.10 -0.01 | 0.00 0.04 | 2.80 2.85", "Si3 | -2.19 -3.83 0.01 | 0.02 -0.05 -0.03 | 0.00 0.02 | 2.69 2.85", "C8 | 2.52 -3.11 -0.65 | -0.08 0.06 0.01 | 0.01 0.04 | -2.87 -2.83"]}, "curves_in_HSE06": {"columns": "x | Q in u½Å | the cell's energy in eV above its own minimum, of B_Si–Mg_Si(+1) | of B_Si–Mg_Si(0). Brackets mark a point that the curve leaves out, as one charge's electrons are changing their state there or before it, and a dash one that wasn't obtained.", "points": ["-0.79 | -2.23 | 2.709 | –", "-0.66 | -1.87 | 1.478 | (4.216)", "-0.49 | -1.39 | 0.615 | (3.327)", "-0.43 | -1.21 | 0.419 | (3.102)", "0.00 | 0.00 | 0.000 | 2.033", "0.25 | 0.71 | 0.056 | 1.318", "0.50 | 1.41 | 0.166 | 0.646", "0.75 | 2.12 | 0.287 | 0.176", "1.00 | 2.83 | 0.452 | 0.000", "1.23 | 3.47 | 0.766 | 0.174", "1.42 | 4.01 | 1.275 | 0.624", "1.61 | 4.55 | (1.952) | 1.426", "1.80 | 5.08 | – | 2.631"]}, "host_crystal": {"primitive_cell_Å": ["3.0779 0.0000 0.0000", "-1.5390 2.6655 0.0000", "0.0000 0.0000 10.0772"], "supercell_matrix": [[0, 4, 0], [2, -1, -1], [-5, -2, 0]], "nearest_image_Å": 12.3, "means_over_directions_in_r²SCAN": {"optical_permittivity": 6.64, "static_permittivity": 10.0, "mean_longitudinal_optical_phonon_meV": 121}, "masses_of_one_band_and_valley_in_HSE06": {"electron": {"density_of_states": 0.35, "harmonic_mean": 0.34}, "hole": {"density_of_states": 1.6, "harmonic_mean": 0.68}}}, "notes_on_the_results": {"notes_with_values_in_HSE06_unless_they_name_another_method": ["In the search for starts B_Si–Mg_Si(0) had another spin within 0.1 eV, so its spin is undecided.", "At the other charge's structure B_Si–Mg_Si(0) has a lower electronic state than the one whose values are given: by 1.73 eV in HSE06 (net spin 1 μB), 0.30 eV in DD-r²SCAN (net spin 1 μB), 1.88 eV in HISS (net spin 1 μB) and 0.15 eV in r²SCAN (net spin 1 μB).", "In DD-r²SCAN and r²SCAN an atom ended over 0.25 Å from its start, so the values are for another structure than HSE06's.", "In HISS the level stops moving along the line before it reaches the conduction band. An excited state, which an extended curve may follow, or other motions could still take it there, so this doesn't show that electrons are captured slowly.", "In HISS the carrier moves to other atoms on the way to the conduction band, and the curves follow it. Its first orbital might still reach the band.", "In HISS the carrier changes its orbital on the defect between the minima. The curves keep to one orbital, so barriers beyond that change are less sure.", "In r²SCAN the level lies outside the gap, so one of the two charges would give up its carrier to a band."]}, "run_times": ["HSE06 relaxation and search for lower electronic states in our DFT code, 3 runs (160 atoms): 25 to 29 s each on one H100.", "HSE06 in our DFT code: both charges' relaxations, the points of both curves, and the searches for lower electronic states (160 atoms): 210 s on one H100.", "HSE06 relaxation of the perfect supercell, and band edges in the primitive cell, in our DFT code (160 atoms): 12 s on one H200.", "HSE06 electron–phonon couplings with the band edges in our DFT code (160 atoms): 115 s on one H100.", "DD-r²SCAN in our DFT code: both charges' relaxations, the points of both curves, and the searches for lower electronic states (160 atoms): 367 s on one H100.", "DD-r²SCAN relaxation of the perfect supercell, and band edges in the primitive cell, in our DFT code (160 atoms): 15 s on one H100.", "HISS in our DFT code: both charges' relaxations, the points of both curves, and the searches for lower electronic states (160 atoms): 314 s on one H100.", "HISS relaxation of the perfect supercell, and band edges in the primitive cell, in our DFT code (160 atoms): 33 s on one H200.", "r²SCAN in our DFT code: both charges' relaxations, the points of both curves, and the searches for lower electronic states (160 atoms): 1,126 s on 32 vCPUs (AMD EPYC 9755).", "r²SCAN relaxation of the perfect supercell, and band edges in the primitive cell, in our DFT code (160 atoms): 17 s on 32 vCPUs (AMD EPYC)."]}